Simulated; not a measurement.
{"formula": "Pd7Cu4Ag", "space_group": "C2/m", "property": "plasma frequency and Fermi velocity", "method": {"name": "r²SCAN", "program": "The DFT code and BoltzTraP2 26.3.1", "known_error": "In our tests on 28 metals, its plasma frequencies missed the measured ones by 13% in the median and were mostly too high, most of all in the magnets Fe and FeSn, at 1.7 and 2.6 times the measured."}, "notes": ["BoltzTraP2 interpolated the bands from 15806 irreducible k-points. The sums over the Fermi surface are at 300 K, without spin–orbit coupling. The plasma frequency is Drude's, unscreened. All electrons are taken to have one mean free path λ, which isn't calculated. Correlations that make electrons heavier are left out."], "values": {"plasma_frequency_eV": 4.18, "rms_fermi_velocity_1e5_m_per_s": 3.68, "resistivity_times_mean_free_path_1e-16_ohm_m2": 13.1, "lowest_plasma_frequency_eV": 3.72, "highest_plasma_frequency_eV": 4.49, "resistivity_times_mean_free_path_along_best_axis_1e-16_ohm_m2": 11.1, "resistivity_times_mean_free_path_along_worst_axis_1e-16_ohm_m2": 16.0}, "structure": {"cell": {"a": 8.58, "b": 3.784, "c": 10.919, "beta": 107.82}, "sites": [["Pd", "2a", 0, 0, 0], ["Pd", "4i", 0.0043, 0, 0.7538], ["Pd", "4i", 0.3304, 0, 0.8385], ["Pd", "4i", 0.3326, 0, 0.5874], ["Cu", "4i", 0.3291, 0, 0.3265], ["Cu", "4i", 0.332, 0, 0.0818], ["Ag", "2c", 0, 0, 0.5]], "relaxed_in": "r²SCAN", "starting_structure": "a calculated one from the Alexandria database"}, "ground_state": {"method": "r²SCAN", "program": "dft", "energy_above_hull_meV_per_atom": 32, "magnetic_order": "none"}, "notes_on_the_results": {"notes": ["The plasma frequency is 4.49 eV at 7° from [10−1], 4.29 along b and 3.72 at 8° from [101], with a root mean square of 4.18. On their own k-mesh, these sums have 0.69 states per eV and atom at the Fermi level.", "The resistivity times λ is 11.1 × 10⁻¹⁶ Ω m² along b, 13.2 at 5° from [10−1] and 16.0 at 10° from [101], with a harmonic mean of 13.1."]}, "run_times": {"this_property": ["r²SCAN single point with band energies, 46 runs (12 atoms, 288 k-points): from 12 s (bands at 124 k-points) to 67 s (bands at 687 k-points) on 16 vCPUs, summing to 27 min.", "BoltzTraP2, band interpolation and Boltzmann transport, 4 runs (12 atoms): from 14 s (9 bands, 124 irreducible k-points) to 54 s (10 bands, 2,378 irreducible k-points) on 4 vCPUs (AMD EPYC), summing to 1.8 min.", "BoltzTraP2, band interpolation and Boltzmann transport, 2 runs (12 atoms, 10 bands): 2.1 min (7,046 irreducible k-points) and 14 min (15,806 irreducible k-points) on 32 vCPUs (AMD EPYC).", "Together these used 16 vCPU-hours."]}}